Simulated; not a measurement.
{"series": "A metal's adatom takes a ligand from the terrace and desorbs (the element that it takes: Br; the atoms of that element that it already has: 0; its other ligands, which are O atoms: 0; the atoms of that element on the cell's terrace: 1)", "what_changes": "the metal and its face", "about": "These values are gathered from the members' own records, and the series may have further members that aren't given here. A pair of members is compared in the methods that have both. The methods disagree on it if two put it in opposite orders, each by more than any stated margin, and it's otherwise too close to tell if one is within that margin. Signs are counted likewise. A percentage is null where the mean size is within the margin. Agreement between methods doesn't show that they're right.", "quantities": [{"quantity": "the barrier to the ligand's uptake, from the lowest earlier minimum, in eV"}, {"quantity": "the reaction energy of the ligand's uptake, to the lowest adsorbed product found, in eV", "methods_and_checks": [{"for": ["Ag on Ag(111)", "Al on Al(111)", "Al on NiAl(110)", "Al on RuAl(110)", "Au on Au(111)", "Cu on Cu(100)", "Cu on Cu(111)", "Ir on Ir(111)", "Mo on Mo(110)", "Nb on Nb(110)", "Ni on NiAl(110)", "Pt on Pt(111)", "Re on Re(0001)", "Ru on Ru(0001)", "Ru on RuAl(110)", "Ta on Ta(110)", "W on W(110)"], "about": "Plane-wave PAW DFT on slabs in the DFT code, with no zero-point terms. A learned potential proposed the structures, r²SCAN+rVV10 converged them, and any other method is a single point on those. This sort of step hasn't been checked against measurements. In a related check of 14 measured bonds of H, O, Cl and I atoms to metals, r²SCAN+rVV10 overbound by a mean 12% (28% in the four with a halogen), where RPBE erred by 5%. RPBE has no dispersion term, so can put a state that dispersion binds, as it does a large adsorbed molecule, far too high. The methods' agreement is therefore also counted without it."}, {"for": ["Co on Co(0001)", "Ni on Ni(111)", "Pd on Pd(111)", "Rh on Rh(111)", "Ru on Ru(10-10)", "Ti on Ti(0001)"], "about": "Plane-wave PAW DFT on slabs in the DFT code, with no zero-point terms. A learned potential proposed the structures, r²SCAN+rVV10 converged them, and any other method is a single point on those. This sort of step hasn't been checked against measurements. In a related check of 14 measured bonds of H, O, Cl and I atoms to metals, r²SCAN+rVV10 overbound by a mean 12% (28% in the four with a halogen), where RPBE erred by 5%. The methods' agreement is therefore also counted without them."}]}, {"quantity": "the desorption energy of the lowest adsorbed product found, in eV", "methods_and_checks": [{"for": ["Ag on Ag(111)", "Al on Al(111)", "Al on NiAl(110)", "Al on RuAl(110)", "Au on Au(111)", "Cu on Cu(100)", "Cu on Cu(111)", "Ir on Ir(111)", "Mo on Mo(110)", "Nb on Nb(110)", "Ni on NiAl(110)", "Pt on Pt(111)", "Re on Re(0001)", "Ru on Ru(0001)", "Ru on RuAl(110)", "Ta on Ta(110)", "W on W(110)"], "about": "Plane-wave PAW DFT on slabs in the DFT code, with no zero-point terms. A learned potential proposed the structures, r²SCAN+rVV10 converged them, and any other method is a single point on those. This sort of step hasn't been checked against measurements. In a related check of 14 measured bonds of H, O, Cl and I atoms to metals, r²SCAN+rVV10 overbound by a mean 12% (28% in the four with a halogen), where RPBE erred by 5%. RPBE has no dispersion term, so can put a state that dispersion binds, as it does a large adsorbed molecule, far too high. The methods' agreement is therefore also counted without it."}, {"for": ["Co on Co(0001)", "Ni on Ni(111)", "Pd on Pd(111)", "Rh on Rh(111)", "Ru on Ru(10-10)", "Ti on Ti(0001)"], "about": "Plane-wave PAW DFT on slabs in the DFT code, with no zero-point terms. A learned potential proposed the structures, r²SCAN+rVV10 converged them, and any other method is a single point on those. This sort of step hasn't been checked against measurements. In a related check of 14 measured bonds of H, O, Cl and I atoms to metals, r²SCAN+rVV10 overbound by a mean 12% (28% in the four with a halogen), where RPBE erred by 5%. The methods' agreement is therefore also counted without them."}], "agreement": {"margin": 0.03, "all methods but RPBE": {"on_each_pair's_order": {"agree": 241, "disagree": 8, "too_close_to_tell": 4}}, "all methods": {"on_each_pair's_order": {"agree": 235, "disagree": 14, "too_close_to_tell": 4}}, "rev-vdW-DF2 against r²SCAN+rVV10": {"on_each_pair's_order": {"agree": 241, "disagree": 8, "too_close_to_tell": 4}, "mean_difference": -0.0691, "mean_absolute_difference_as_percent_of_the_mean_size": 7.4}, "RPBE against r²SCAN+rVV10": {"on_each_pair's_order": {"agree": 240, "disagree": 11, "too_close_to_tell": 2}, "mean_difference": -1.08, "mean_absolute_difference_as_percent_of_the_mean_size": 24.0}}}, {"quantity": "the reaction energy, to the product in the gas, in eV", "methods_and_checks": [{"for": ["Ag on Ag(111)", "Al on Al(111)", "Al on NiAl(110)", "Al on RuAl(110)", "Au on Au(111)", "Cu on Cu(100)", "Cu on Cu(111)", "Ir on Ir(111)", "Mo on Mo(110)", "Nb on Nb(110)", "Ni on NiAl(110)", "Pt on Pt(111)", "Re on Re(0001)", "Ru on Ru(0001)", "Ru on RuAl(110)", "Ta on Ta(110)", "W on W(110)"], "about": "Plane-wave PAW DFT on slabs in the DFT code, with no zero-point terms. A learned potential proposed the structures, r²SCAN+rVV10 converged them, and any other method is a single point on those. This sort of step hasn't been checked against measurements. In a related check of 14 measured bonds of H, O, Cl and I atoms to metals, r²SCAN+rVV10 overbound by a mean 12% (28% in the four with a halogen), where RPBE erred by 5%. RPBE has no dispersion term, so can put a state that dispersion binds, as it does a large adsorbed molecule, far too high. The methods' agreement is therefore also counted without it."}, {"for": ["Co on Co(0001)", "Ni on Ni(111)", "Pd on Pd(111)", "Rh on Rh(111)", "Ru on Ru(10-10)", "Ti on Ti(0001)"], "about": "Plane-wave PAW DFT on slabs in the DFT code, with no zero-point terms. A learned potential proposed the structures, r²SCAN+rVV10 converged them, and any other method is a single point on those. This sort of step hasn't been checked against measurements. In a related check of 14 measured bonds of H, O, Cl and I atoms to metals, r²SCAN+rVV10 overbound by a mean 12% (28% in the four with a halogen), where RPBE erred by 5%. The methods' agreement is therefore also counted without them."}], "agreement": {"margin": 0.03, "all methods but RPBE": {"on_each_pair's_order": {"agree": 244, "disagree": 5, "too_close_to_tell": 4}}, "all methods": {"on_each_pair's_order": {"agree": 241, "disagree": 9, "too_close_to_tell": 3}}, "rev-vdW-DF2 against r²SCAN+rVV10": {"on_each_pair's_order": {"agree": 244, "disagree": 5, "too_close_to_tell": 4}, "mean_difference": -0.0604, "mean_absolute_difference_as_percent_of_the_mean_size": 7.2}, "RPBE against r²SCAN+rVV10": {"on_each_pair's_order": {"agree": 243, "disagree": 7, "too_close_to_tell": 3}, "mean_difference": -1.21, "mean_absolute_difference_as_percent_of_the_mean_size": 27.4}}}]}